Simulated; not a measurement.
{"formula": "Ba2YTaO6", "space_group": "Fm-3m", "property": "Seebeck coefficient against doping and temperature", "of": {"carriers": "holes"}, "method": {"name": "Boltzmann equation at a constant relaxation time, on r²SCAN's bands with spin–orbit coupling", "program": "The DFT code and BoltzTraP2 26.3.1"}, "notes": ["BoltzTraP2 interpolated the bands from 77 k-points that symmetry leaves distinct, and misses further points near the edges by about 1 meV.", "Each mass is that of one parabolic band with as many holes and the same conductivity or Seebeck coefficient.", "While one sign of carrier conducts, the coefficient depends on how the relaxation time changes with energy, and not on its length. The second set of values has scattering in proportion to the density of states, which in doped crystals missed measurements by more, nearly always falling short, and sometimes had the wrong sign.", "Doping only moves the Fermi level in the static crystal's bands, which is crude at 10²¹ per cm³. Phonon drag and polarons are left out, and whether the crystal can be so doped or so heated isn't calculated.", "The remaining notes are on the crystal's structure and ground state.", "In a wide-gap oxide of Ti, V, Nb, Ta, Mo or W, the gap in r²SCAN is typically 0 to 15% below the measured edge of absorption, by our tests."], "caution": "Some of these results are doubtful; see the notes after them.", "values": {"net_doping_per_cm3": [1e+18, 1e+19, 1e+20, 1e+21], "seebeck_coefficient_microvolt_per_K": {"300 K": [750, 552, 355, 168], "600 K": [822, 623, 425, 228], "900 K": [856, 658, 459, 261]}, "seebeck_coefficient_with_scattering_by_density_of_states_microvolt_per_K": {"300 K": [691, 493, 301, 143], "600 K": [794, 595, 398, 208], "900 K": [831, 633, 434, 238]}, "conductivity_over_relaxation_time_1e18_per_ohm_m_s": {"300 K": [0.013, 0.13, 1.3, 12], "600 K": [0.012, 0.12, 1.2, 12], "900 K": [0.011, 0.11, 1.1, 11]}, "fermi_level_below_the_valence_band_top_eV": {"300 K": [-0.15, -0.1, -0.03, 0.04], "600 K": [-0.37, -0.25, -0.13, 0.0], "900 K": [-0.6, -0.42, -0.24, -0.05]}, "conductivity_mass_in_electron_masses": {"300 K": [2.2, 2.2, 2.2, 2.3], "600 K": [2.4, 2.4, 2.4, 2.4], "900 K": [2.5, 2.5, 2.5, 2.6]}, "seebeck_mass_in_electron_masses": {"300 K": [7.3, 7.3, 7.3, 7.2], "600 K": [6.3, 6.3, 6.3, 6.1], "900 K": [5.5, 5.5, 5.5, 5.4]}, "highest_power_factor_over_relaxation_time_1e10_W_per_m_K2_s": {"300 K": 35, "600 K": 61, "900 K": 74}, "doping_at_that_power_factor_per_cm3": {"300 K": 1e+21, "600 K": 1e+21, "900 K": 1e+21}, "seebeck_coefficient_at_that_power_factor_microvolt_per_K": {"300 K": 168, "600 K": 228, "900 K": 261}, "gap_of_these_bands_eV": 3.93}, "structure": {"cell": {"a": 8.458}, "sites": [["Ba", "8c", 0.25, 0.25, 0.25], ["Y", "4a", 0, 0, 0], ["Ta", "4b", 0.5, 0.5, 0.5], ["O", "24e", 0.2643, 0, 0]], "relaxed_in": "r²SCAN", "starting_structure": "a calculated one from the Materials Project"}, "ground_state": {"method": "r²SCAN", "program": "dft", "energy_above_hull_meV_per_atom": 0, "magnetic_order": "none"}, "notes_on_the_results": {"notes": ["The bands have a gap of 3.93 eV, against a gap of 4.00 eV without spin–orbit coupling.", "Within 0.3 eV of their top, the valence bands have maxima at Γ (one valley, shared by 2 bands), at Γ (one valley, 0.02 eV lower) and at Γ (one valley, shared by 2 bands, 0.19 eV lower).", "The highest power factor is sought among the dopings of 10¹⁷ to 10²¹ per cm³ that give the coefficient the carriers' own sign, and leave the Fermi level within 0.5 eV of the gap. At 300, 600 and 900 K it is still rising at one of those limits."], "on_the_method": {"known_error": "In our only tests with gaps over 1 eV in r²SCAN, on three oxides and TiCoSb, whose gaps reach 2.2 eV, it fell short of all 14 measured coefficients, typically by a third."}}, "run_times": {"this_property": ["r²SCAN+SOC single point with band energies, 2 runs (10 atoms, 4×4×4 k-mesh): 8 s (bands at 20 k-points) and 13 s (bands at 59 k-points) on 16 vCPUs (AMD EPYC).", "r²SCAN+SOC single point with band energies (10 atoms, 4×4×4 k-mesh, bands at 18 k-points): 21 s on 4 vCPUs (AMD EPYC).", "BoltzTraP2, band interpolation and Boltzmann transport (10 atoms, 14 bands, 77 irreducible k-points): 7 s on 4 vCPUs (Intel Xeon).", "BoltzTraP2, band interpolation and search for valleys (10 atoms, 14 bands, 77 irreducible k-points): 3 s on 4 vCPUs (Intel Xeon).", "Together these used 7.7 vCPU-minutes."]}}